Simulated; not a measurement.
{"material": "Si₀.₇₅Ge₀.₂₅/Si₀.₅₉₃₇₅Ge₀.₄₀₆₂₅ on Si(001)", "family": "junctions of silicon, germanium and tin", "design": {"substrate": "Si", "face": "001", "first": "Si0.75Ge0.25", "second": "Si0.59375Ge0.40625"}, "junction": "Si₀.₇₅Ge₀.₂₅/Si₀.₅₉₃₇₅Ge₀.₄₀₆₂₅ on Si(001)", "substrate": "Si", "face": "001", "method": "VASP. Each layer is strained to the substrate's lattice and relaxed in r²SCAN+rVV10. Its band edges are HSE06's, plus the shift that spin–orbit coupling gives the valence edge in r²SCAN. A superlattice of the two, relaxed in r²SCAN, lines them up. An alloy's conduction edge is the centre of its lowest unfolded valley. Its valence edge comes from the centre of its cell's three top levels, split again by the standard three-band formula, with its parents' calculated splitting under this strain and the cell's own strength of spin–orbit coupling.", "check_against_measurements": {"summary": "Against 19 measured junctions on (001), the barrier for holes missed by 0.10 eV on average, which passed narrowly. Most were measured by only one laboratory each, 17 have pure silicon as one side, and only three differ in tin, by up to 10%. The four barriers for electrons all join silicon to alloys with at most 35% germanium, so those in germanium-rich or tin alloys are unchecked, as are junctions of germanium with its tin alloys, the (110) face and the gaps.", "properties": {"barrier for holes": {"bar": "met", "least_change_taken_as_resolved": "0.2 eV"}, "barrier for electrons": {"bar": "missed, with only four measured junctions against the six needed, though those were 0.05 eV off on average", "least_change_taken_as_resolved": "0.2 eV"}}}, "limits": "The atoms are at rest and the interfaces abrupt. Each layer is taken as coherent and uniform, whether or not it could be grown so. This method's gaps are mostly too small, by up to about 0.3 eV in cubic III–V compounds, 0.5 in cubic II–VI ones and 0.9 in ZnO, so it can close a narrow gap that is really open. Against the centre of the top levels in cells of 256 atoms, in r²SCAN without spin–orbit coupling, an alloy's valence edge was mostly within 0.04 eV, but up to 0.12 too low in alloys of very unlike anions, whose highest, partly localised level lay up to 0.18 above it. The small cell also mixes the valleys, so the conduction edge can lie 0.3 eV above the cell's lowest level, and is then uncertain by about 0.1.", "definition": "A barrier is the step in energy that a carrier meets in passing from the first layer into the second, as the mean of the superlattice's two interfaces. For electrons it is the second layer's conduction edge less the first's, and for holes the first layer's valence edge less the second's.", "barriers_eV": {"HSE06": {"electrons": 0.06, "holes": -0.151}, "HSE06 with spin–orbit coupling": {"electrons": 0.06, "holes": -0.164}}, "alignment_as_calculated": "of type II, with electrons in the first layer and holes in the second, whose edges lie 0.77 eV apart, though its smaller barrier is near enough to zero for the method's error to change the type", "first_layer": {"material": "Si0.75Ge0.25", "cell": "one special quasirandom structure of 32 atoms", "unstrained_a_by_Vegards_law_A": 5.486, "mean_strain_in_plane_percent": -0.98, "strain_along_growth_axis_percent": 0.56, "mean_tensile_stress_in_plane_GPa": -1.6, "mean_bond_lengths_A": {"Ge–Ge": 2.42, "Si–Ge": 2.38, "Si–Si": 2.348}, "band_gap_eV": {"HSE06": 0.975, "HSE06 with spin–orbit coupling": 0.935}, "HSE06_valleys_above_conduction_edge_eV": {"Δ": [0.0, 0.0, 0.12], "X": [0.1, 0.12, 0.21], "L": [0.86, 0.87, 0.86, 0.87], "Γ": [2.13]}, "splitting_of_top_two_valence_bands_from_its_parents_under_this_strain_eV": 0.054, "small_cells_own_highest_level_above_the_valence_edge_eV": -0.001, "structure_before_relaxing": {"cell_A": [[7.682, 0.0, 0.0], [0.0, 7.682, 0.0], [0.0, 0.0, 11.074]], "symbols": ["Si", "Si", "Si", "Ge", "Ge", "Si", "Si", "Si", "Si", "Si", "Si", "Si", "Ge", "Si", "Ge", "Si", "Si", "Si", "Si", "Si", "Ge", "Si", "Si", "Si", "Si", "Ge", "Ge", "Si", "Si", "Ge", "Si", "Si"], "positions_A": [[0.0, 0.0, 0.692], [1.92, 0.0, 2.076], [1.92, 1.92, 3.461], [0.0, 1.92, 4.845], [0.0, 0.0, 6.229], [1.92, 0.0, 7.614], [1.92, 1.92, 8.998], [0.0, 1.92, 10.382], [0.0, 3.841, 0.692], [1.92, 3.841, 2.076], [1.92, 5.762, 3.461], [0.0, 5.762, 4.845], [0.0, 3.841, 6.229], [1.92, 3.841, 7.614], [1.92, 5.762, 8.998], [0.0, 5.762, 10.382], [3.841, 0.0, 0.692], [5.762, 0.0, 2.076], [5.762, 1.92, 3.461], [3.841, 1.92, 4.845], [3.841, 0.0, 6.229], [5.762, 0.0, 7.614], [5.762, 1.92, 8.998], [3.841, 1.92, 10.382], [3.841, 3.841, 0.692], [5.762, 3.841, 2.076], [5.762, 5.762, 3.461], [3.841, 5.762, 4.845], [3.841, 3.841, 6.229], [5.762, 3.841, 7.614], [5.762, 5.762, 8.998], [3.841, 5.762, 10.382]]}, "structure_after_relaxing": {"cell_A": [[7.682, 0.0, 0.0], [0.0, 7.682, 0.0], [0.0, 0.0, 11.033]], "symbols": ["Si", "Si", "Si", "Ge", "Ge", "Si", "Si", "Si", "Si", "Si", "Si", "Si", "Ge", "Si", "Ge", "Si", "Si", "Si", "Si", "Si", "Ge", "Si", "Si", "Si", "Si", "Ge", "Ge", "Si", "Si", "Ge", "Si", "Si"], "positions_A": [[0.004, 0.008, 0.696], [1.928, -0.003, 2.059], [1.948, 1.92, 3.406], [0.002, 1.912, 4.779], [0.003, -0.018, 6.235], [1.925, 0.024, 7.614], [1.925, 1.92, 8.973], [0.011, 1.918, 10.343], [0.024, 3.835, 0.669], [1.924, 3.845, 2.053], [1.925, 5.763, 3.429], [0.031, 5.769, 4.81], [0.024, 3.858, 6.206], [1.948, 3.817, 7.593], [1.928, 5.762, 8.978], [-0.015, 5.765, 10.369], [3.837, 0.003, 0.69], [5.754, 0.023, 2.045], [5.732, 1.9, 3.431], [3.836, 1.936, 4.802], [3.838, 0.006, 6.212], [5.757, -0.003, 7.631], [5.759, 1.901, 8.999], [3.832, 1.914, 10.348], [3.818, 3.839, 0.665], [5.759, 3.816, 2.037], [5.758, 5.783, 3.456], [3.81, 5.745, 4.829], [3.817, 3.833, 6.185], [5.732, 3.844, 7.61], [5.755, 5.782, 9.005], [3.857, 5.769, 10.373]]}}, "second_layer": {"material": "Si0.59375Ge0.40625", "cell": "one special quasirandom structure of 32 atoms", "unstrained_a_by_Vegards_law_A": 5.521, "mean_strain_in_plane_percent": -1.61, "strain_along_growth_axis_percent": 0.97, "mean_tensile_stress_in_plane_GPa": -2.6, "mean_bond_lengths_A": {"Ge–Ge": 2.417, "Si–Ge": 2.381, "Si–Si": 2.343}, "band_gap_eV": {"HSE06": 0.883, "HSE06 with spin–orbit coupling": 0.831}, "HSE06_valleys_above_conduction_edge_eV": {"Δ": [0.0, 0.0, 0.21], "X": [0.14, 0.13, 0.3], "L": [0.71, 0.7, 0.72, 0.7], "Γ": [2.03]}, "splitting_of_top_two_valence_bands_from_its_parents_under_this_strain_eV": 0.078, "small_cells_own_highest_level_above_the_valence_edge_eV": 0.005, "structure_before_relaxing": {"cell_A": [[7.682, 0.0, 0.0], [0.0, 7.682, 0.0], [0.0, 0.0, 11.212]], "symbols": ["Ge", "Si", "Si", "Si", "Ge", "Ge", "Si", "Si", "Ge", "Si", "Si", "Si", "Si", "Si", "Si", "Ge", "Ge", "Si", "Ge", "Si", "Si", "Ge", "Ge", "Ge", "Si", "Si", "Si", "Ge", "Si", "Ge", "Ge", "Si"], "positions_A": [[0.0, 0.0, 0.701], [1.92, 0.0, 2.102], [1.92, 1.92, 3.504], [0.0, 1.92, 4.905], [0.0, 0.0, 6.307], [1.92, 0.0, 7.708], [1.92, 1.92, 9.11], [0.0, 1.92, 10.511], [0.0, 3.841, 0.701], [1.92, 3.841, 2.102], [1.92, 5.762, 3.504], [0.0, 5.762, 4.905], [0.0, 3.841, 6.307], [1.92, 3.841, 7.708], [1.92, 5.762, 9.11], [0.0, 5.762, 10.511], [3.841, 0.0, 0.701], [5.762, 0.0, 2.102], [5.762, 1.92, 3.504], [3.841, 1.92, 4.905], [3.841, 0.0, 6.307], [5.762, 0.0, 7.708], [5.762, 1.92, 9.11], [3.841, 1.92, 10.511], [3.841, 3.841, 0.701], [5.762, 3.841, 2.102], [5.762, 5.762, 3.504], [3.841, 5.762, 4.905], [3.841, 3.841, 6.307], [5.762, 3.841, 7.708], [5.762, 5.762, 9.11], [3.841, 5.762, 10.511]]}, "structure_after_relaxing": {"cell_A": [[7.682, 0.0, 0.0], [0.0, 7.682, 0.0], [0.0, 0.0, 11.149]], "symbols": ["Ge", "Si", "Si", "Si", "Ge", "Ge", "Si", "Si", "Ge", "Si", "Si", "Si", "Si", "Si", "Si", "Ge", "Ge", "Si", "Ge", "Si", "Si", "Ge", "Ge", "Ge", "Si", "Si", "Si", "Ge", "Si", "Ge", "Ge", "Si"], "positions_A": [[0.014, 0.027, 0.723], [1.917, 0.003, 2.146], [1.931, 1.929, 3.489], [0.032, 1.952, 4.861], [0.014, -0.008, 6.217], [1.946, -0.0, 7.685], [1.9, 1.952, 9.054], [0.029, 1.926, 10.448], [0.01, 3.816, 0.728], [1.944, 3.839, 2.12], [1.901, 5.755, 3.468], [0.009, 5.729, 4.84], [0.038, 3.848, 6.24], [1.918, 3.84, 7.656], [1.952, 5.729, 9.048], [0.033, 5.758, 10.441], [3.827, -0.031, 0.729], [5.766, -0.02, 2.115], [5.751, 1.931, 3.496], [3.809, 1.925, 4.889], [3.826, 0.025, 6.242], [5.736, 0.004, 7.631], [5.784, 1.929, 9.075], [3.81, 1.953, 10.476], [3.83, 3.869, 0.733], [5.737, 3.861, 2.09], [5.782, 5.75, 3.474], [3.834, 5.758, 4.868], [3.805, 3.818, 6.262], [5.765, 3.837, 7.603], [5.727, 5.752, 9.068], [3.807, 5.729, 10.469]]}}, "superlattice_before_relaxing": {"cell_A": [[7.682, 0.0, 0.0], [0.0, 7.682, 0.0], [0.0, 0.0, 33.273]], "symbols": ["Si", "Si", "Si", "Ge", "Ge", "Si", "Si", "Si", "Si", "Si", "Si", "Si", "Ge", "Si", "Ge", "Si", "Si", "Si", "Si", "Si", "Ge", "Si", "Si", "Si", "Si", "Ge", "Ge", "Si", "Si", "Ge", "Si", "Si", "Si", "Si", "Si", "Ge", "Si", "Si", "Si", "Si", "Si", "Si", "Si", "Si", "Si", "Ge", "Ge", "Si", "Ge", "Si", "Si", "Si", "Ge", "Ge", "Si", "Si", "Ge", "Si", "Si", "Si", "Si", "Si", "Si", "Ge", "Ge", "Si", "Ge", "Si", "Si", "Ge", "Ge", "Ge", "Si", "Si", "Si", "Ge", "Si", "Ge", "Ge", "Si", "Ge", "Si", "Si", "Si", "Ge", "Si", "Si", "Si", "Ge", "Si", "Ge", "Si", "Si", "Si", "Si", "Ge"], "positions_A": [[0.004, 0.008, 0.696], [1.928, 7.679, 2.059], [1.948, 1.92, 3.406], [0.002, 1.912, 4.779], [0.003, 7.664, 6.235], [1.925, 0.024, 7.614], [1.925, 1.92, 8.973], [0.011, 1.918, 10.343], [0.024, 3.835, 0.669], [1.924, 3.845, 2.053], [1.925, 5.763, 3.429], [0.031, 5.769, 4.81], [0.024, 3.858, 6.206], [1.948, 3.817, 7.593], [1.928, 5.762, 8.978], [7.667, 5.765, 10.369], [3.837, 0.003, 0.69], [5.754, 0.023, 2.045], [5.732, 1.9, 3.431], [3.836, 1.936, 4.802], [3.838, 0.006, 6.212], [5.757, 7.679, 7.631], [5.759, 1.901, 8.999], [3.832, 1.914, 10.348], [3.818, 3.839, 0.665], [5.759, 3.816, 2.037], [5.758, 5.783, 3.456], [3.81, 5.745, 4.829], [3.817, 3.833, 6.185], [5.732, 3.844, 7.61], [5.755, 5.782, 9.005], [3.857, 5.769, 10.373], [0.004, 0.008, 11.729], [1.928, 7.679, 13.092], [1.948, 1.92, 14.44], [0.002, 1.912, 15.812], [0.024, 3.835, 11.703], [1.924, 3.845, 13.086], [1.925, 5.763, 14.462], [0.031, 5.769, 15.843], [3.837, 0.003, 11.723], [5.754, 0.023, 13.078], [5.732, 1.9, 14.464], [3.836, 1.936, 15.835], [3.818, 3.839, 11.698], [5.759, 3.816, 13.07], [5.758, 5.783, 14.489], [3.81, 5.745, 15.862], [0.014, 0.027, 17.273], [1.917, 0.003, 18.695], [1.931, 1.929, 20.039], [0.032, 1.952, 21.411], [0.014, 7.674, 22.767], [1.946, 7.682, 24.234], [1.9, 1.952, 25.604], [0.029, 1.926, 26.998], [0.01, 3.816, 17.278], [1.944, 3.839, 18.67], [1.901, 5.755, 20.018], [0.009, 5.729, 21.389], [0.038, 3.848, 22.79], [1.918, 3.84, 24.205], [1.952, 5.729, 25.598], [0.033, 5.758, 26.991], [3.827, 7.651, 17.279], [5.766, 7.662, 18.665], [5.751, 1.931, 20.045], [3.809, 1.925, 21.438], [3.826, 0.025, 22.792], [5.736, 0.004, 24.181], [5.784, 1.929, 25.624], [3.81, 1.953, 27.025], [3.83, 3.869, 17.283], [5.737, 3.861, 18.639], [5.782, 5.75, 20.023], [3.834, 5.758, 21.417], [3.805, 3.818, 22.811], [5.765, 3.837, 24.152], [5.727, 5.752, 25.618], [3.807, 5.729, 27.019], [0.014, 0.027, 28.422], [1.917, 0.003, 29.844], [1.931, 1.929, 31.188], [0.032, 1.952, 32.56], [0.01, 3.816, 28.427], [1.944, 3.839, 29.819], [1.901, 5.755, 31.167], [0.009, 5.729, 32.538], [3.827, 7.651, 28.428], [5.766, 7.662, 29.814], [5.751, 1.931, 31.194], [3.809, 1.925, 32.587], [3.83, 3.869, 28.432], [5.737, 3.861, 29.788], [5.782, 5.75, 31.172], [3.834, 5.758, 32.566]]}, "superlattice_after_relaxing": {"cell_A": [[7.682, 0.0, 0.0], [0.0, 7.682, 0.0], [0.0, 0.0, 33.273]], "symbols": ["Si", "Si", "Si", "Ge", "Ge", "Si", "Si", "Si", "Si", "Si", "Si", "Si", "Ge", "Si", "Ge", "Si", "Si", "Si", "Si", "Si", "Ge", "Si", "Si", "Si", "Si", "Ge", "Ge", "Si", "Si", "Ge", "Si", "Si", "Si", "Si", "Si", "Ge", "Si", "Si", "Si", "Si", "Si", "Si", "Si", "Si", "Si", "Ge", "Ge", "Si", "Ge", "Si", "Si", "Si", "Ge", "Ge", "Si", "Si", "Ge", "Si", "Si", "Si", "Si", "Si", "Si", "Ge", "Ge", "Si", "Ge", "Si", "Si", "Ge", "Ge", "Ge", "Si", "Si", "Si", "Ge", "Si", "Ge", "Ge", "Si", "Ge", "Si", "Si", "Si", "Ge", "Si", "Si", "Si", "Ge", "Si", "Ge", "Si", "Si", "Si", "Si", "Ge"], "positions_A": [[0.005, 0.003, 0.676], [1.924, 7.676, 2.051], [1.945, 1.918, 3.4], [0.001, 1.912, 4.776], [0.002, 7.664, 6.236], [1.926, 0.024, 7.616], [1.926, 1.92, 8.977], [0.011, 1.917, 10.348], [0.032, 3.841, 0.653], [1.92, 3.848, 2.053], [1.924, 5.765, 3.428], [0.03, 5.77, 4.807], [0.024, 3.858, 6.205], [1.949, 3.816, 7.593], [1.928, 5.761, 8.982], [7.667, 5.765, 10.377], [3.834, 0.015, 0.687], [5.757, 0.021, 2.031], [5.735, 1.9, 3.418], [3.837, 1.935, 4.793], [3.839, 0.007, 6.211], [5.756, 7.679, 7.636], [5.758, 1.9, 9.005], [3.831, 1.913, 10.354], [3.808, 3.829, 0.665], [5.761, 3.819, 2.021], [5.758, 5.783, 3.447], [3.811, 5.745, 4.825], [3.818, 3.832, 6.182], [5.73, 3.844, 7.614], [5.754, 5.782, 9.012], [3.857, 5.77, 10.381], [0.006, 0.009, 11.737], [1.928, 7.68, 13.105], [1.951, 1.924, 14.454], [0.004, 1.915, 15.827], [0.024, 3.833, 11.71], [1.926, 3.842, 13.091], [1.925, 5.758, 14.468], [0.034, 5.765, 15.853], [3.836, 0.004, 11.733], [5.754, 0.024, 13.086], [5.731, 1.897, 14.48], [3.836, 1.936, 15.858], [3.818, 3.838, 11.704], [5.758, 3.814, 13.081], [5.759, 5.785, 14.498], [3.809, 5.744, 15.869], [0.013, -0.022, 17.279], [1.923, 0.005, 18.688], [1.927, 1.932, 20.027], [0.032, 1.954, 21.404], [0.014, 7.671, 22.756], [1.946, 7.682, 24.23], [1.9, 1.954, 25.603], [0.031, 1.928, 26.998], [0.007, 3.861, 17.265], [1.952, 3.836, 18.644], [1.913, 5.75, 20.003], [0.012, 5.725, 21.37], [0.038, 3.85, 22.781], [1.917, 3.84, 24.2], [1.953, 5.727, 25.596], [0.033, 5.757, 26.991], [3.831, 7.681, 17.264], [5.761, 7.657, 18.664], [5.756, 1.934, 20.033], [3.808, 1.927, 21.424], [3.825, 0.028, 22.784], [5.735, 0.004, 24.176], [5.784, 1.931, 25.624], [3.81, 1.958, 27.031], [3.834, 3.84, 17.238], [5.731, 3.865, 18.623], [5.77, 5.746, 20.018], [3.831, 5.756, 21.418], [3.804, 3.814, 22.806], [5.766, 3.837, 24.147], [5.725, 5.751, 25.617], [3.806, 5.725, 27.024], [0.015, 0.029, 28.419], [1.916, 0.003, 29.844], [1.928, 1.918, 31.2], [0.03, 1.919, 32.579], [0.011, 3.815, 28.433], [1.937, 3.841, 29.841], [1.89, 5.766, 31.183], [0.001, 5.765, 32.573], [3.826, 7.651, 28.428], [5.767, 7.664, 29.809], [5.752, 1.922, 31.203], [3.809, 1.916, 32.594], [3.828, 3.87, 28.451], [5.744, 3.861, 29.804], [5.792, 5.762, 31.175], [3.84, 5.768, 32.554]]}, "run_times": ["r²SCAN+rVV10 relaxation of a strained layer in VASP, 2 runs (32 atoms): 846 to 1,002 s each on 16 vCPUs (Intel Xeon).", "r²SCAN and HSE06 levels of a strained layer in VASP, 2 runs (32 atoms): 1,385 to 1,617 s each on 16 vCPUs (AMD EPYC).", "r²SCAN levels of a strained layer, without and with spin–orbit coupling, in VASP, 2 runs (32 atoms): 429 to 451 s each on 16 vCPUs (Intel Xeon).", "r²SCAN relaxation of the superlattice in VASP (96 atoms): 3,009 s on 60 vCPUs (AMD EPYC)."]}